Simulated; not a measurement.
{"formula": "HfMn6Co6", "space_group": "Immm", "property": "magnetocrystalline anisotropy and orbital moments", "method": {"name": "r²SCAN with spin–orbit coupling, in the projected form, by second variation, summed by tetrahedra, without the spins' canting", "program": "dft", "known_error": "On 20 ferromagnetic metals in our tests, given their measured structures and orders, it had the measured easy direction for 16 and the anisotropy constant within a factor of two for 10, but another order can reverse its sign. r²SCAN has no unique form for spins that can tilt. On 60 random magnets with small cells, in the DFT code but with smearing, older PAW data and coarser k-meshes, the spin–orbit part in its multicollinear form, which we trust less, differed from the projected form's by a median of 21%, and had the other sign for 6."}, "notes": ["These values belong to the calculated collinear order, which may well not be the real one, and another order would have others.", "The anisotropy field is 2K/M, the magnetic hardness is √(K/μ₀M²), and the bound on the energy product is for a coercivity as large as that field.", "The anisotropy is for 0 K, and includes the dipolar energy. We haven't tested the orbital moments against measurements.", "An element's sites are numbered as they come in the structure.", "The remaining notes are on the crystal's structure and ground state.", "r²SCAN puts the magnetic metals Cr, Fe and Co too low in energy beside many of their compounds, so one that has been made can seem unstable, most of all where that element is among its competing phases.", "r²SCAN can give a metal moments that are too large, or that the real one lacks, and can choose the wrong order.", "r²SCAN's large moments on Mn made several metals' volumes over 5% too large in our tests."], "caution": "Some of these results are doubtful; see the notes after them.", "values": {"anisotropy_constant_MJ_per_m3": 0.29, "anisotropy_energy_meV_per_magnetic_atom": 0.026, "easy_axis": "b", "hard_axis": "a", "direction_is_clear_of_the_k_point_error": true, "anisotropy_field_T": 0.35, "magnetic_hardness_parameter": 0.29, "bound_on_the_energy_product_kJ_per_m3": 481, "spin_magnetisation_T": 2.07, "orbital_moments_μB": {"spins along b": {"Hf": -0.058, "Mn1": 0.011, "Mn2": 0.001, "Mn3": -0.004, "Co1": 0.084, "Co2": 0.079}, "spins along c": {"Hf": -0.068, "Mn1": 0.004, "Mn2": 0.01, "Mn3": 0.013, "Co1": 0.069, "Co2": 0.074}}}, "structure": {"cell": {"a": 4.854, "b": 8.54, "c": 8.266}, "sites": [["Hf", "2a", 0, 0, 0], ["Mn", "4g", 0, 0.3449, 0], ["Mn", "4i", 0, 0, 0.3435], ["Mn", "4j", 0.5, 0, 0.1861], ["Co", "4h", 0, 0.2631, 0.5], ["Co", "8k", 0.25, 0.25, 0.25]], "relaxed_in": "r²SCAN", "starting_structure": "a calculated one from the Alexandria database"}, "ground_state": {"method": "r²SCAN", "program": "dft", "energy_above_hull_meV_per_atom": 168, "magnetic_order": "ferrimagnetic"}, "notes_on_the_results": {"notes": ["Spin–orbit coupling is added to the collinear state by second variation. In r²SCAN the spin moments within atomic spheres are Hf −0.56, Mn1 3.50, Mn2 3.51, Mn3 3.40, Co1 1.91, Co2 1.84 μB. The magnetic atoms are taken to be those of Mn1, Mn2, Mn3, Co1 and Co2.", "The easiest direction is b. Spins along c cost 0.0259 meV per magnetic atom more, and along a, the hardest, 0.0409. The barrier between the first two is K = 0.290 MJ/m³, to within about 0.015 from the k-points and how they are summed.", "In meV per magnetic atom, the energy along c less that along b is made of +0.0242 from spin–orbit coupling in second variation with smearing, −0.0027 from removing the smearing and +0.0044 from the dipolar fields between the atoms (without a sample's shape). Half the change in each element's spin–orbit energy is Hf −0.0297, Mn −0.0568, Co +0.1083. That splits what two elements cause together equally between them, and would add up to the first part if second order were exact.", "Orbital moments are means over a site's atoms, projected on orthogonalised (Löwdin) atomic orbitals, in second variation, and positive where parallel to the atom's spin.", "The elements' parts nearly cancel, so second variation may be far off a self-consistent result.", "The dipolar part is summed over the spin density of the run without spin–orbit coupling. It leaves out each atom's field on itself, taking an atom to be all the points that lie nearest to it. With touching spheres as the atoms, it would be +0.0043 meV per magnetic atom, in place of +0.0044.", "In its projected form, r²SCAN sees the spin density only along the direction that is being tested, so a tilt of the spins away from that direction has no exchange field. Symmetry lets the spins cant when they lie along some of these directions. The projected form leaves out the energy of that canting, which can exceed the whole anisotropy, and reverse its sign.", "The finest k-mesh has 2,880 points. The directions' energies are summed on it by tetrahedra, which have no smearing but converge more slowly with the k-mesh. The density, the spin and orbital moments and the elements' shares have a Gaussian smearing of 0.1 eV. The PAW data and the cutoff, of 561 eV, are the defaults of the DFT code."]}, "run_times": {"this_property": ["r²SCAN single point (13 atoms, 360 k-points, spin-polarised): 72 s on 8 vCPUs (Intel Xeon).", "NumPy and SciPy, dipolar sum over the spin density: 8 s on 8 vCPUs (Intel Xeon).", "r²SCAN single point with force-theorem magnetic anisotropy, continued from the converged state (13 atoms, 360 k-points, 2,880-point k-mesh for the non-self-consistent bands, spin-polarised): 12 min on 8 vCPUs (Intel Xeon).", "Together these used 1.8 vCPU-hours."]}}